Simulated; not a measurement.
{"formula": "MgSiO3", "space_group": "Pnma", "property": "point defect", "of": {"defect": "interstitial H"}, "method": {"name": "DD-RSH-CAM supercell at one k-point, with the atoms held where r²SCAN left them after a search in PBEsol, and corrected for its size", "program": "VASP 6.6.1, with our DFT code for the band gap and the permittivities, and pydefect 0.10.1 for the correction", "known_error": "Hydrogen's levels were 0.13 eV from measured ones on average in eight semiconductors, though in wide gaps it came out deep where a shallow state is also seen."}, "notes": ["Charges from +1 to −1 were calculated, in a supercell of 80 atoms whose images lie 9.5 Å apart. There, at one mean-value k-point, away from Γ, VASP relaxed twelve defect structures with PBEsol, and then, with r²SCAN, the best at each charge that the defect held. A relaxation stops, often at its first step in the second functional, once it is predicted to gain under 4 meV more in the first or 8 meV in the second, and that gain is counted. One that runs out of steps may have up to 50 meV left. The size correction (after Kumagai and Oba) uses a static permittivity of 13 to 24 by axis.", "Only its likeliest places were calculated, so a lower one may have been missed. Only the nearest neighbours are listed, so longer bonds may be left out.", "In our tests on nine oxides of Zn, Cd or main-group metals, DD-RSH-CAM's gap was always wider than the measured one, by 0.7 eV on average. So this gap may be too wide, and levels may lie nearer one edge or both than is given.", "The remaining notes are on the crystal's structure and ground state.", "The measured crystal that matches it was made under high pressure, and may be only metastable at normal pressure.", "A real form can lie above another if it is made at high pressure or temperature. DFT can also misrank two forms, as r²SCAN puts rutile above anatase, and hcp Co above bcc.", "The gap in r²SCAN is typically 20 to 30% too narrow, by our tests."], "structure": {"cell": {"a": 4.933, "b": 6.899, "c": 4.774}, "sites": [["Mg", "4c", 0.0576, 0.25, 0.4849], ["Si", "4a", 0, 0, 0], ["O", "4c", 0.466, 0.25, 0.6034], ["O", "8d", 0.2015, 0.5534, 0.6965]], "relaxed_in": "r²SCAN", "starting_structure": "a measured one from the Crystallography Open Database"}, "values": {"host_band_gap_eV": 9.87, "stable_charges": [1, -1], "transition_levels": [{"charges": "+1/-1", "above_valence_band_eV": 7.36, "below_conduction_band_eV": 2.52}]}, "ground_state": {"method": "r²SCAN", "program": "our DFT code", "energy_above_hull_meV_per_atom": 201, "magnetic_order": "none"}, "notes_on_the_results": {"notes": ["VASP then ran DD-RSH-CAM on three of the defect's structures and on the perfect cell, with the atoms held. Those are the states that were stable in r²SCAN or might become so, and the hybrid hasn't tested any other charge. The valence-band top is the perfect cell's highest level, moved by r²SCAN's step from its k-point to the true top, and the gap of 9.9 eV is DD-RSH-CAM's by our DFT code. DD-RSH-CAM's share of exact exchange falls from 100% at short range to 31% at long range, which is the inverse of the crystal's electronic permittivity, and is half way between at 0.3 Å.", "As the Fermi level rises through the gap, the defect's charge goes from +1 to −1. (+1/−1) lies 7.36 eV above the valence-band top and 2.52 eV below the conduction-band bottom. It takes more than one electron at once (negative U), and there the charge 0 lies 0.94 eV higher.", "Counting from the valence-band top, the study from r²SCAN's energies, in HSE06's gap of 7.9 eV, has (+1/−1) at 6.03 eV. That puts (+1/−1) 1.91 eV below HSE06's conduction-band bottom.", "At a charge of +1, it has 1 O at 1.07 Å. At a charge of −1, it has 1 Si at 1.51 Å and 1 Mg at 1.62 Å.", "The remaining notes are on the crystal's structure and ground state.", "The crystal lies 201 meV per atom above another structure of this formula, a measured one (COD 1548551) in space group P2_1/c."]}, "run_times": {"this_property": ["Our DFT code, r²SCAN DFPT permittivity and Born charges with their ground state (20 atoms, 72 k-points, further k-points of its own for the field's response): 10 s on 16 vCPUs (AMD EPYC).", "Our DFT code, RPA@r²SCAN dielectric matrix at one q-point with its ground state (20 atoms, 4 k-points, 678 empty bands, 150 eV screening cutoff): 20 s on 16 vCPUs (Intel Xeon).", "Our DFT code, DD-RSH-CAM single point (20 atoms, 32 k-points): 41 s on 16 vCPUs (Intel Xeon).", "Our DFT code, DD-RSH-CAM's screened stand-in single point with band energies (20 atoms, 32 k-points, bands at 1 k-point): 49 s on 16 vCPUs (Intel Xeon).", "Our DFT code, r²SCAN single point (20 atoms, 72 k-points): 11 s on 4 vCPUs (Intel Xeon).", "Our DFT code, HSE06 single point with band energies (20 atoms, 32 k-points, bands at 1 k-point): 34 s on 16 vCPUs (Intel Xeon).", "Our DFT code, r²SCAN single point with band energies (20 atoms, 108 k-points, bands at 4 k-points): 12 s on 4 vCPUs (Intel Xeon).", "Our DFT code, r²SCAN DFPT Γ-point phonons, permittivity and Born charges with their ground state (20 atoms, 72 k-points, further k-points of its own for the field's response): 28 s on 16 vCPUs (AMD EPYC).", "pydefect, finite-size charge corrections, 14 runs: 2 to 3 s each on 4 vCPUs, summing to 30 s.", "Its runs, timed or not, include those on the perfect crystal, and the semilocal search for the defect's structures."]}}